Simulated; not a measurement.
{"formula": "BaB4O7", "space_group": "Pmn2_1", "property": "Pockels effect", "method": {"name": "r²SCAN perturbation theory for χ⁽²⁾, the Raman tensors, the Born charges and the vibrations at Γ, in a clamped cell at 0 K and at low optical frequency", "program": "The DFT code, with our own scripts for combining those by Veithen, Gonze and Ghosez's formula", "known_error": "In our tests on ten bulk crystals with gaps over 1.5 eV in r²SCAN, a main entry was typically 16% from the measured one and 0.6 to 1.3 times it, but three or four times off against films of AlN and GaN, and other entries were rougher."}, "notes": ["r is in Voigt's notation, with x, y and z along a, b and c. Symmetry gives the entries that aren't listed, and all change sign in the inverted crystal.", "Each largest value is over all polarisations of the light and directions of the field. The field's sense, which isn't given, is the one that makes r positive, and its parts' signs follow that.", "A field E changes the refractive index n by −n³rE/2.", "The remaining notes are on the crystal's structure and ground state.", "The gap in r²SCAN is typically 20 to 30% too narrow, by our tests."], "values": {"largest_r_pm_per_V": 0.73, "largest_n3r_pm_per_V": 4.09, "largest_n3r_over_the_permittivity_along_the_field_pm_per_V": 0.43, "of_the_largest_r": {"light_polarised": "along a", "field": "along c", "electrons_part_pm_per_V": 0.39, "ions_part_pm_per_V": 0.34, "clamped_permittivity_along_the_field": 9.44, "vibrations_that_give_most": [{"frequency_cm-1": 142, "part_pm_per_V": 0.37, "kinetic_energy": "52% on Ba, 37% on O and 11% on B"}, {"frequency_cm-1": 593, "part_pm_per_V": 0.12, "kinetic_energy": "58% on B and 42% on O"}, {"frequency_cm-1": 353, "part_pm_per_V": -0.12, "kinetic_energy": "93% on O"}]}, "r_pm_per_V": {"r13": -0.73, "r51": -0.5, "r33": 0.44, "r23": -0.29, "r42": -0.26}, "electrons_parts_pm_per_V": {"r13": -0.39, "r51": -0.39, "r33": 0.75, "r23": -0.25, "r42": -0.25}, "ions_parts_pm_per_V": {"r13": -0.34, "r51": -0.12, "r33": -0.31, "r23": -0.04, "r42": -0.01}, "refractive_indices_for_light_polarised": {"along a": 1.777, "along b": 1.779, "along c": 1.777}}, "measured": ["Measured on BaB4O7 (P21/c): refractive index 1.666 (powder, at 589 nm, greatest principal value, grain immersion in white light).", "Measured on BaB4O7 (P21/c): refractive index 1.594 (powder, at 589 nm, least principal value, grain immersion in white light)."], "structure": {"cell": {"a": 10.951, "b": 4.52, "c": 4.301}, "sites": [["Ba", "2a", 0, 0.2199, 0], ["B", "4b", 0.1232, 0.6752, 0.4689], ["B", "4b", 0.2481, 0.8219, -0.0026], ["O", "2a", 0, 0.7529, 0.5701], ["O", "4b", 0.1377, 0.7347, 0.1404], ["O", "4b", 0.1482, 0.3656, 0.5344], ["O", "4b", 0.2174, 0.8766, 0.6441]], "relaxed_in": "r²SCAN", "starting_structure": "a calculated one from the Alexandria database"}, "ground_state": {"method": "r²SCAN", "program": "dft", "energy_above_hull_meV_per_atom": 0, "magnetic_order": "none"}, "notes_on_the_results": {"notes": ["The electrons' response keeps r²SCAN's own gap, which is about 7.6 eV on its k-mesh, though a mesh can miss the band edges. The cell is clamped, as above its acoustic resonances, so the part that a piezoelectric strain adds is left out.", "The product n³r is largest for about the same light and field as r.", "The ratio of n³r to the clamped permittivity along the field is largest for about the same light and field as r."]}, "run_times": {"this_property": ["r²SCAN DFPT Raman tensors and χ⁽²⁾ with their ground state (24 atoms, 32 k-points, further k-points of its own for the field's response): 31 s on 16 vCPUs (AMD EPYC).", "r²SCAN DFPT Γ-point phonons, permittivity and Born charges with their ground state (24 atoms, 48 k-points, further k-points of its own for the field's response): 33 s on 16 vCPUs (AMD EPYC).", "Together these used 17 vCPU-minutes."]}}